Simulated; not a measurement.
{"formula": "CaNbVIr2", "space_group": "I-4m2", "property": "optical response and colour of a metal", "method": {"name": "r²SCAN", "program": "dft", "known_error": "In our tests on 21 metals, its reflectance near 633 nm missed the measured one by 4 percentage points in the median, but by 19 to 28 in copper, TiN and AuAl₂, and in an earlier test by 38 in VN."}, "notes": ["The spectrum is that of independent particles, without local fields or spin–orbit coupling. The free electrons' damping isn't calculated, but taken as 0.1 eV. The transitions between bands are smeared by 0.1 eV, and their lifetimes, which would smooth peaks and dips, are left out.", "A reflectance is a flat surface's at normal incidence, and the colour is that of its mirror reflection in daylight. They and ε are means over polarisations. The film is free-standing and has that mean ε, and the sunlight is AM1.5G. The sphere is far smaller than the wavelength, and a value for a range is a mean over photon energy. The dip is the lowest clear local minimum from 390 to 750 nm, and its place is only rough.", "These are the figures of the magnetic order that is given, and can change much with that order. The plasma energy and colour can be far off if the moments are false.", "The lowest plasmon is taken as the first energy at which ε₁ rises through zero with an ε₂ under 2, or under 5 if that zero is sharp. The strongest peak of energy loss can lie far higher. Over 8 eV ε₁ often grazes zero, so the plasmon can be many eV wide, and another zero could have counted. Its energy hasn't been tested against measurement."], "caution": "The crystal's structure or ground state is in some doubt; see the notes after the results.", "structure": {"cell": {"a": 4.341, "c": 10.304}, "sites": [["Ca", "2a", 0, 0, 0], ["Nb", "2c", 0, 0.5, 0.25], ["V", "2d", 0, 0.5, 0.75], ["Ir", "4e", 0, 0, 0.3743]], "relaxed_in": "r²SCAN", "starting_structure": "a calculated one from the Alexandria database"}, "values": {"unscreened_plasma_energy_of_free_electrons_eV": 3.14, "polarisation_of_plasmon_and_onset": "none, as they are those of the mean ε", "lowest_plasmon_eV": 13.21, "interband_onset_eV": null, "reflectance_percent": {"450 nm": 41, "550 nm": 47, "633 nm": 46, "650 nm": 45}, "permittivity_at_633_nm": {"ε1": 6.1, "ε2": 17}, "dip_in_reflectance": {"wavelength_nm": 410, "reflectance_percent": 37}, "interband_ε2": {"0.5 eV": 47, "0.75 eV": 50, "1 eV": 30, "1.25 eV": 19, "1.5 eV": 18, "2 eV": 17, "3 eV": 10, "5 eV": 15}, "colour_CIELAB": {"L*": 74, "a*": -4, "b*": 5, "C*": 6}, "sunlight_absorbed_by_an_opaque_piece_percent": 49, "daylight_through_a_10_nm_film_percent": 27, "width_of_hyperbolic_range_eV": 0.0, "absorption_of_a_small_sphere_in_water_um2_per_um3": {"400 to 700 nm": 14, "700 to 1350 nm": 6.6}, "mean_interband_ε2_from_800_to_2500_nm": 32}, "ground_state": {"method": "r²SCAN", "program": "dft", "energy_above_hull_meV_per_atom": 67, "magnetic_order": "ferromagnetic", "kind_of_order_is_decided_in_this_method": false}, "notes_on_the_results": {"notes": ["The mean ε₁ first rises through zero at 0.53 eV, but with an ε₂ of 54 that is too damped to count as a plasmon. The lowest zero that is sharp, or has little loss, is the plasmon at 13.21 eV.", "Up to 8 eV, the mean ε₂ of the transitions between bands has a local peak of 16 at 4.9 eV. It is already over 1 at 0.3 eV, the lowest energy that is looked at, so no onset is given. A clear window, in which it stays under 1 just above the plasmon, is looked for only where the plasmon lies under 5 eV.", "At 633 nm, depending on the polarisation, it reflects 43% across c and 52% along c, a contrast of 10 points by the unrounded values.", "Between 0.5 and 5 eV, a small sphere of it in water absorbs with its most prominent peak at 2.72 eV, where its cross-section for each volume is 20 μm² per μm³ and ε is −0.97 + 10i for the polarisation that absorbs most. By 5 eV that cross-section has risen further, to 35. The sphere's plasmon needs ε₁ near −3.5 and a small ε₂.", "From 2.37 eV to 2.76 eV, ε₁ is negative for one polarisation and positive for another, and that is the widest of several such stretches. But to count as hyperbolic it has to be larger in size than ε₂ in both, and no such range is 0.05 eV wide. Within that stretch it comes nearest at 2.63 eV, where ε is 3.8 + 13i across c and −3.4 + 12i along c.", "The remaining notes are on the crystal's structure and ground state.", "The magnetic order is undecided, since the lowest states are too close to rank with confidence. DFT often gives a metal weak moments that the real one lacks, so this one's may not be real."]}, "run_times": {"this_property": ["r²SCAN single point with independent-particle optics (5 atoms, 864 k-points, 90 bands, k·p interpolation between the k-points, spin-polarised): 2.8 min on 4 vCPUs (Intel Xeon)."]}}